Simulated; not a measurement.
{"formula": "SrCuSb", "space_group": "P6_3/mmc", "property": "point defect", "of": {"defect": "Sb vacancy"}, "method": {"name": "HSE06 supercell at one k-point, with the atoms held where r²SCAN+rVV10 left them after a search in PBEsol, and corrected for its size", "program": "VASP 6.6.1, with our DFT code for the band gap and the permittivities, and pydefect 0.10.1 for the correction", "known_error": "Seven anion vacancies' levels were 0.5 eV from measured ones on average; those tests had no host whose gap r²SCAN closes."}, "notes": ["A shallow level's depth isn't the hybrid's own, since the model takes its mass and permittivity from the study in r²SCAN."], "caution": "Some of these results are doubtful; see the notes after them.", "structure": {"cell": {"a": 4.494, "c": 8.806}, "sites": [["Sr", "2a", 0, 0, 0], ["Cu", "2c", "1/3", "2/3", 0.25], ["Sb", "2d", "1/3", "2/3", 0.75]], "relaxed_in": "r²SCAN+rVV10", "starting_structure": "a calculated one from the Materials Project"}, "values": {"host_band_gap_eV": 0.4, "stable_charges": [1, 0], "further_charges_may_be_stable": true, "transition_levels": [{"charges": "+1/0", "above_valence_band_eV": 0.37, "below_conduction_band_eV": 0.03, "kind": "shallow donor"}]}, "ground_state": {"method": "r²SCAN+rVV10", "program": "our DFT code", "energy_above_hull_meV_per_atom": 0, "magnetic_order": "none"}, "notes_on_the_results": {"notes": ["Charges from +3 to +1 were calculated, in a supercell of 48 atoms whose images lie 11.8 Å apart. There, at one mean-value k-point, away from Γ, VASP relaxed seven defect structures with PBEsol, and then, with r²SCAN+rVV10, the best at each charge that the defect held. A relaxation stops, often at its first step in the second functional, once it is predicted to gain under 4 meV more in the first or 8 meV in the second, and that gain is counted. One that runs out of steps may have up to 50 meV left. The size correction (after Kumagai and Oba) uses a static permittivity of 16.2 to 18.4 by axis. That permittivity may not be converged.", "VASP then ran HSE06 on one of the defect's structures and on the perfect cell, with the atoms held. Those are the states that were stable in r²SCAN or might become so, and the hybrid hasn't tested any other charge. The valence-band top is the perfect cell's highest level, moved by r²SCAN's step from its k-point to the true top, and the gap of 0.4 eV is HSE06's by our DFT code. Spin–orbit coupling is left out, and may narrow that gap by up to a few tenths of an eV.", "As the Fermi level rises through the gap, the defect's charge goes from +1 to 0. (+1/0) is shallow: no supercell had that charge, and a hydrogen-like model with a calculated band mass of 0.75 free-electron masses binds it by roughly 0.033 eV. No negative state was found to be stable in the gap.", "Counting from the valence-band top, the study from r²SCAN+rVV10's energies, in the same gap, has (+1/0) shallow, about 0.033 eV from the conduction-band bottom by a hydrogen-like model.", "At a charge of +1, its 3 nearest Cu (at first 2.59 Å away) move about 0.1 Å outwards.", "No run was made at a charge of 0, so a deeper state there isn't ruled out. No run was made at a negative charge, since the search stops where PBEsol shows no level of the defect's own for more electrons, so such a state isn't ruled out.", "In r²SCAN+rVV10 the crystal's bands meet or nearly do, so its step to the valence-band top is rough.", "The remaining notes are on the crystal's structure and ground state.", "In r²SCAN+rVV10, a gap as narrow as this crystal's is often half the real one, or less.", "Spin–orbit coupling takes the ground state's density of states at the Fermi level from 0.00 to 0.09 per eV per atom."]}, "run_times": {"this_property": ["Our DFT code, r²SCAN single point, 2 runs (6 atoms): 6 s (75 k-points) and 8 s (405 k-points) on 4 vCPUs (AMD EPYC).", "Our DFT code, r²SCAN single point with band energies, 4 runs (6 atoms, 196 k-points): from 8 s (bands at 12 k-points) to 12 s (bands at 77 k-points) on 4 vCPUs (AMD EPYC), summing to 36 s.", "Our DFT code, HSE06 single point with band energies, 2 runs (6 atoms, 108 k-points): 23 s (bands at 1 k-point) and 45 s (bands at 3 k-points) on 16 vCPUs (AMD EPYC).", "Our DFT code, r²SCAN DFPT Γ-point phonons, permittivity and Born charges with their ground state (6 atoms, 405 k-points, 1,372-point k-mesh for the density and further k-points of its own for the field's response): 2.2 min on 16 vCPUs (AMD EPYC).", "pydefect, finite-size charge corrections, 11 runs: 2 to 4 s each on 4 vCPUs, summing to 29 s.", "Its runs, timed or not, include those on the perfect crystal, and the semilocal search for the defect's structures."]}}